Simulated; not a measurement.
{"material": "amorphous SiO₂/largely crystalline HfO₂ with an oxide layer of Ag, at 10.9×10¹⁴ cations/cm²", "family": "thinner and thicker dipole layers between amorphous silica and largely crystalline hafnia", "design": {"dopant": "Ag", "codopant": null, "share": 50, "cations": 12}, "added_cations_1e14_per_cm2": {"Ag": 10.88}, "method": "Learned potentials made this structure. NEP89 quenched the two films, and PET-MAD relaxed them, and then, with every mass set to 25 u, melted the middle of the stack at 5000 K, held it at 3200 K for 4.5 ps, cooled it to 1400 K in 9 ps and then to 100 K, and relaxed it. r²SCAN at 500 eV (PAW, Γ point, dipole correction) then relaxed it for up to 12 steps, towards 0.12 eV/Å. Atoms tagged 0 stayed where the potentials put them, and those tagged 2 moved as one body. The undoped stacks' and crystalline oxides' values were calculated beforehand in the DFT code, with the same PAW files. A threshold shift is the vacuum step of a blank, which is the same stack with a layer of HfO₂, less this stack's. The blank's layer has as many cations as this one. What HSE06 adds to the blank is taken from a blank with eight. No cell was tested for whether bonds still join the silica to the hafnia.", "check_against_measurements": "At this dose the method failed its check. With La, Al and Y, mean shifts from the blank were 0.37 V off, where predicting no shift gives 0.29, though the three came out in the measured order. From the stack with no layer, which wasn't the check's zero, they were 0.20 V off. The measured values were interpolated or scaled from other doses, and the other elements and quantities are unchecked at this one. No measured shift was compared for Ag.", "limits": "There is no silicon channel, gate metal or fixed charge, and the layer was put at the interface by hand. The potentials have no explicit long-range electrostatics. PET-MAD's energies favour large dipoles more than r²SCAN's do, so it probably exaggerates differences between layers. The slab's free faces can set its gap. The melt's height is fixed by an assumed volume for each oxide, which the added thickness mostly repeats.", "note": "This is one small glass. Its step scatters from glass to glass by 0.6 to 1.2 V, depending on the layer, so only the mean of many is a prediction. A state's shares are as the DFT code divides it among the atoms, and another division would give other shares.", "zero_of_the_shifts": "The blank only adds HfO₂ to HfO₂, which should shift nothing, yet its vacuum step lies 0.41 ± 0.05 V from that of the stack with no layer, for an unknown cause. So the zero of these shifts is unsure by about that much, and those from the blank were mostly more negative than the measured ones.", "threshold_shift_of_all_cells_V": {"mean": -1.134, "standard_error": 0.082, "cells": 111, "mean_from_the_stack_with_no_layer": -0.73}, "r2SCAN": {"vacuum_step_hafnia_less_silica_eV": -0.587, "slab_gap_eV": 1.561, "highest_filled_state_shares": {"O": 0.44, "Si": 0.0, "Hf": 0.04, "Ag": 0.52}, "lowest_empty_state_shares": {"O": 0.39, "Si": 0.02, "Hf": 0.03, "Ag": 0.57}, "threshold_shift_V": -1.542, "largest_force_left_eV_per_angstrom": 0.102, "dopants": {"Ag": {"effective_coordination_number": 2.56, "oxygen_bond_angstrom": 2.224, "share_of_its_oxygens_on_Si": 0.54, "share_of_its_oxygens_on_Hf": 0.62}}, "Si_O_Si_bridges": 42, "oxygens_on_one_Si": 12, "O_O_bonds": 0}, "structure_from_the_learned_potentials": {"cell_angstrom": [10.5, 10.5, 30.0], "elements": "O Si O O O O O O O O O O O Si Si Si O O Si Si O O O O Si Si O Si Si O Si O Si O O O O Si O Si Si O O O Si O O O O O Si O O O O O O O Si O Si O Si O O Si Si Si Si O O O O Hf O O O Hf O O O Hf O O Hf O O Hf Hf O O Hf O O O O Hf O O O O Hf Hf O Hf O Hf Hf O Hf O O O Hf O O Hf O O Hf O O O Hf Hf O Hf O O O O Hf Hf O O Hf O O O O O Hf O O Ag O O O O Ag Ag Ag O O Ag Ag Ag Ag Ag Ag Ag Ag", "tags": "100110001110111100110010000011100110110001111101011010011110000111001100121121222111221122211111122121222221211212221121221121112212211221112221111111111111111111", "positions_angstrom": [[9.384, 6.973, 18.598], [8.002, 7.991, 6.267], [7.133, 3.147, 7.638], [7.822, 6.654, 9.746], [2.682, 5.853, 11.191], [8.863, 3.274, 5.73], [6.727, 7.056, 5.88], [1.797, 2.548, 8.717], [0.562, 9.664, 11.836], [4.992, 6.486, 10.102], [10.328, 9.125, 17.686], [3.029, 1.208, 6.803], [1.523, 1.564, 12.438], [9.938, 10.102, 10.773], [0.656, 2.964, 12.324], [8.567, 3.645, 14.12], [7.755, 9.486, 5.605], [6.931, 1.698, 5.381], [6.643, 4.015, 12.098], [5.938, 9.253, 12.238], [6.109, 5.636, 8.013], [7.339, 0.576, 7.741], [9.905, 3.109, 13.329], [2.779, 5.827, 8.618], [5.842, 5.8, 6.426], [6.678, 1.872, 8.508], [9.803, 2.257, 8.185], [6.895, 0.259, 6.182], [3.811, 9.458, 9.937], [2.424, 6.64, 13.697], [1.741, 5.758, 12.51], [10.271, 7.116, 8.398], [10.006, 3.238, 6.867], [5.134, 8.72, 13.534], [7.642, 4.742, 13.197], [5.298, 10.439, 6.185], [6.691, 4.572, 10.557], [7.376, 1.198, 11.526], [10.113, 4.796, 7.313], [2.876, 5.554, 7.019], [8.895, 7.682, 9.056], [6.976, 1.658, 10.036], [1.756, 4.095, 12.722], [5.136, 9.176, 10.812], [9.04, 8.185, 17.497], [0.169, 2.99, 10.75], [8.03, 8.326, 7.851], [5.144, 3.915, 12.62], [1.516, 6.285, 6.434], [7.356, 8.524, 12.19], [1.932, 0.007, 12.078], [4.183, 9.732, 8.35], [8.81, 0.477, 11.525], [0.881, 2.665, 6.218], [4.234, 6.1, 6.295], [9.308, 8.802, 10.108], [7.795, 2.383, 14.826], [2.919, 0.112, 10.727], [3.363, 6.558, 9.939], [3.01, 3.944, 6.825], [10.464, 6.344, 6.974], [6.355, 4.455, 5.61], [4.367, 0.51, 7.388], [0.221, 6.169, 12.379], [0.244, 0.534, 9.723], [6.392, 5.848, 9.588], [2.219, 2.569, 7.137], [7.271, 3.165, 6.025], [0.377, 2.108, 9.394], [2.921, 8.113, 9.912], [9.401, 7.14, 5.968], [5.075, 1.674, 8.291], [4.947, 8.5, 17.658], [9.218, 10.138, 24.191], [2.807, 5.072, 18.315], [0.333, 10.148, 20.484], [5.717, 8.675, 22.798], [9.276, 6.084, 20.475], [2.217, 0.898, 22.611], [2.218, 3.423, 22.8], [7.468, 0.932, 24.567], [6.343, 8.615, 19.348], [2.668, 9.772, 13.251], [5.757, 6.57, 18.882], [7.466, 7.556, 23.088], [3.966, 6.182, 24.559], [7.332, 7.421, 20.873], [3.98, 3.309, 18.461], [2.218, 10.14, 24.193], [3.969, 8.99, 24.619], [9.216, 0.892, 22.608], [5.839, 1.18, 20.496], [7.598, 2.117, 21.045], [7.639, 8.855, 17.897], [2.45, 7.386, 18.837], [7.656, 4.901, 20.407], [3.807, 10.168, 17.621], [3.968, 0.932, 24.563], [2.218, 8.673, 22.8], [7.433, 10.177, 20.279], [5.718, 6.149, 22.606], [2.453, 5.883, 20.276], [3.967, 2.307, 23.092], [9.217, 3.418, 22.803], [5.718, 4.892, 24.188], [7.464, 3.742, 24.618], [3.966, 7.558, 23.089], [3.386, 8.313, 14.405], [7.466, 8.99, 24.614], [4.14, 6.511, 17.606], [3.915, 1.761, 21.007], [0.469, 3.739, 24.618], [9.336, 1.531, 18.626], [5.718, 10.141, 24.191], [9.219, 8.669, 22.8], [0.465, 6.18, 24.568], [9.123, 0.803, 20.473], [4.052, 7.079, 20.996], [9.221, 6.142, 22.607], [2.03, 1.097, 20.44], [2.212, 6.146, 22.609], [3.968, 3.742, 24.617], [4.251, 1.564, 17.133], [0.932, 8.666, 19.276], [0.467, 7.553, 23.093], [2.97, 9.309, 16.035], [5.766, 5.646, 20.64], [7.482, 2.63, 12.202], [0.468, 8.989, 24.619], [7.467, 6.183, 24.559], [5.741, 2.647, 19.172], [2.217, 4.89, 24.191], [7.466, 2.305, 23.093], [2.265, 2.388, 18.958], [4.099, 4.538, 20.337], [0.468, 2.304, 23.092], [5.717, 3.424, 22.797], [0.467, 7.453, 20.893], [4.334, 6.836, 15.617], [0.378, 2.108, 21.029], [5.72, 0.898, 22.611], [9.218, 4.89, 24.191], [0.465, 0.93, 24.563], [4.973, 4.631, 17.158], [8.29, 8.624, 14.107], [5.031, 10.19, 19.424], [0.484, 5.061, 20.146], [8.942, 4.663, 15.337], [6.249, 0.376, 12.325], [0.067, 3.297, 19.055], [9.708, 5.101, 17.295], [8.681, 6.754, 12.068], [8.841, 7.643, 15.974], [2.352, 10.124, 18.993], [4.683, 5.171, 14.281], [3.696, 2.606, 11.622], [8.683, 1.855, 16.691], [6.914, 4.683, 16.326], [10.19, 6.583, 14.51], [7.791, 3.459, 18.744], [6.507, 7.446, 15.792], [5.908, 2.019, 15.873]]}, "structure_after_r2SCAN": {"cell_angstrom": [10.5, 10.5, 30.0], "elements": "O Si O O O O O O O O O O O Si Si Si O O Si Si O O O O Si Si O Si Si O Si O Si O O O O Si O Si Si O O O Si O O O O O Si O O O O O O O Si O Si O Si O O Si Si Si Si O O O O Hf O O O Hf O O O Hf O O Hf O O Hf Hf O O Hf O O O O Hf O O O O Hf Hf O Hf O Hf Hf O Hf O O O Hf O O Hf O O Hf O O O Hf Hf O Hf O O O O Hf Hf O O Hf O O O O O Hf O O Ag O O O O Ag Ag Ag O O Ag Ag Ag Ag Ag Ag Ag Ag", "tags": "100110001110111100110010000011100110110001111101011010011110000111001100121121222111221122211111122121222221211212221121221121112212211221112221111111111111111111", "positions_angstrom": [[9.853, 7.248, 18.482], [8.002, 7.991, 6.267], [7.133, 3.147, 7.638], [7.85, 6.646, 9.751], [2.874, 5.862, 11.23], [8.863, 3.274, 5.73], [6.727, 7.056, 5.88], [1.797, 2.548, 8.717], [0.563, 9.732, 11.855], [5.047, 6.545, 10.055], [10.842, 9.388, 17.562], [3.029, 1.208, 6.803], [1.631, 1.632, 12.414], [9.937, 10.127, 10.772], [0.768, 3.043, 12.274], [8.82, 3.932, 14.071], [7.755, 9.486, 5.605], [6.931, 1.698, 5.381], [6.742, 4.077, 12.115], [5.976, 9.236, 12.232], [6.109, 5.636, 8.013], [7.339, 0.576, 7.741], [10.035, 3.184, 13.283], [2.779, 5.827, 8.618], [5.842, 5.8, 6.426], [6.678, 1.872, 8.508], [9.803, 2.257, 8.185], [6.895, 0.259, 6.182], [3.824, 9.444, 9.933], [2.298, 6.778, 13.63], [1.782, 5.784, 12.413], [10.271, 7.116, 8.398], [10.006, 3.238, 6.867], [5.154, 8.721, 13.53], [7.852, 4.84, 13.046], [5.298, 10.439, 6.185], [6.675, 4.564, 10.551], [7.373, 1.22, 11.531], [10.113, 4.796, 7.313], [2.876, 5.554, 7.019], [8.895, 7.682, 9.056], [7.009, 1.674, 10.031], [1.883, 4.14, 12.737], [5.153, 9.17, 10.815], [9.544, 8.455, 17.37], [0.22, 3.024, 10.731], [8.03, 8.326, 7.851], [5.298, 4.099, 12.786], [1.516, 6.285, 6.434], [7.39, 8.495, 12.225], [1.962, 0.056, 12.031], [4.183, 9.732, 8.35], [8.806, 0.487, 11.536], [0.881, 2.665, 6.218], [4.234, 6.1, 6.295], [9.316, 8.827, 10.09], [8.088, 2.739, 14.904], [2.906, 0.081, 10.679], [3.422, 6.559, 9.917], [3.01, 3.944, 6.825], [10.464, 6.344, 6.974], [6.355, 4.455, 5.61], [4.367, 0.51, 7.388], [0.28, 6.027, 12.031], [0.241, 0.557, 9.726], [6.424, 5.851, 9.583], [2.219, 2.569, 7.137], [7.271, 3.165, 6.025], [0.387, 2.125, 9.388], [2.937, 8.098, 9.891], [9.401, 7.14, 5.968], [5.075, 1.674, 8.291], [5.444, 8.784, 17.426], [9.721, 10.47, 24.104], [3.234, 5.339, 18.351], [0.805, 10.458, 20.378], [6.221, 9.006, 22.711], [9.773, 6.399, 20.383], [2.721, 1.229, 22.524], [2.722, 3.755, 22.713], [7.972, 1.263, 24.48], [6.875, 8.923, 19.219], [2.706, 9.867, 13.23], [6.222, 6.917, 18.802], [7.97, 7.888, 23.001], [4.469, 6.514, 24.472], [7.821, 7.758, 20.771], [4.412, 3.596, 18.504], [2.722, 10.472, 24.106], [4.472, 9.322, 24.532], [9.719, 1.224, 22.521], [6.342, 1.458, 20.388], [8.078, 2.432, 20.941], [8.152, 9.162, 17.757], [2.939, 7.689, 18.778], [8.146, 5.226, 20.373], [4.26, 10.444, 17.527], [4.471, 1.264, 24.476], [2.721, 9.004, 22.714], [7.946, 10.484, 20.157], [6.222, 6.48, 22.519], [2.934, 6.218, 20.269], [4.471, 2.639, 23.005], [9.721, 3.75, 22.716], [6.221, 5.223, 24.101], [7.968, 4.074, 24.531], [4.47, 7.89, 23.003], [3.413, 8.439, 14.436], [7.97, 9.322, 24.528], [4.521, 6.779, 17.588], [4.416, 2.085, 20.863], [0.972, 4.071, 24.531], [9.854, 1.858, 18.553], [6.222, 10.473, 24.104], [9.723, 9.001, 22.713], [0.968, 6.512, 24.481], [9.617, 1.136, 20.392], [4.545, 7.419, 20.917], [9.724, 6.473, 22.52], [2.502, 1.393, 20.364], [2.715, 6.478, 22.522], [4.472, 4.073, 24.53], [4.609, 1.851, 17.074], [1.414, 8.98, 19.182], [0.971, 7.884, 23.006], [3.286, 9.597, 16.002], [6.273, 6.0, 20.563], [7.431, 2.626, 12.25], [0.972, 9.321, 24.532], [7.97, 6.515, 24.472], [6.237, 2.879, 19.024], [2.721, 5.222, 24.104], [7.97, 2.636, 23.006], [2.684, 2.674, 18.887], [4.621, 4.863, 20.308], [0.972, 2.636, 23.005], [6.221, 3.756, 22.71], [0.976, 7.772, 20.801], [4.245, 6.965, 15.629], [0.871, 2.424, 20.942], [6.224, 1.23, 22.524], [9.721, 5.221, 24.104], [0.969, 1.261, 24.476], [5.388, 4.928, 17.165], [8.58, 8.831, 14.015], [5.537, 10.451, 19.287], [0.974, 5.361, 20.157], [9.26, 5.098, 15.11], [6.266, 0.36, 12.323], [0.502, 3.677, 18.987], [10.085, 5.296, 17.107], [8.919, 6.936, 12.144], [9.321, 7.933, 15.852], [2.864, 10.401, 18.948], [4.881, 5.41, 14.359], [3.836, 2.506, 12.794], [9.13, 2.252, 16.686], [7.272, 5.125, 16.226], [10.79, 6.955, 14.582], [8.193, 3.869, 18.643], [6.714, 7.946, 15.723], [6.254, 2.351, 15.897]]}, "run_times": ["melt and quench of 2 cells with the learned potential PET-MAD, 64 runs (162 atoms): 2,714 to 6,648 s each on 4 vCPUs (AMD EPYC, Intel Xeon).", "r²SCAN relaxation, 126 runs (162 atoms): 126 to 1,139 s each on 16 vCPUs (AMD EPYC, Intel Xeon).", "HSE06 single point, 3 runs (162 atoms): 479 to 527 s each on 16 vCPUs (AMD EPYC)."]}